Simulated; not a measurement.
{"formula": "Ca2SiF8", "space_group": "C2/m", "property": "lattice thermal conductivity", "of": {"temperature_K": 600}, "method": {"name": "the phonons' Boltzmann equation with three-phonon, four-phonon and isotope scattering, and wave-like tunnelling between branches, on forces from r²SCAN", "program": "The DFT code, phono3py 4.13 and FourPhonon 1.3, with our own scripts for the force constants", "known_error": "In our test of r²SCAN near 300 K on 7 crystals with such strongly damped phonons, it was typically a factor of 1.4 from the measured value, and mostly too low."}, "notes": ["The crystal is taken as perfectly ordered, and any mixing of its elements on one kind of site, as in a solid solution, would usually lower the conductivity, and greatly if their masses differ widely.", "The conductivity is a mean over directions, for the perfect lattice as it is at 0 K, whether or not that survives to this temperature.", "The force constants were fitted to the forces in 128 randomly displaced supercells, with Born charges found by perturbation theory with r²SCAN.", "The strongest bonds set the cubic forces' share, which says little of a loosely held atom.", "The carriers' medians are weighted by the heat that each mode carries, and that of the free path needn't be the product of the other two. These medians follow whichever modes still carry the heat, so more scattering can raise them.", "Branches are counted from the lowest at each wavevector.", "The phonons' mesh has 770 wavevectors, and a listed mode's share of the heat is that of all its equivalent wavevectors together. The modes nearest Γ also stand for the longer waves that the mesh misses, so their shares, and those of the lowest frequencies, depend on the mesh. The four-phonon rates are sampled at random, so the lifetime and share of a mode that is scattered mostly that way can be far off.", "Tunnelling between branches is in the conductivity, and is left out of the shares of the heat and of the medians.", "An element's sites are numbered in the order in which the structure lists them.", "Wavevectors q are in the reciprocal axes of the conventional cell.", "The remaining notes are on the crystal's structure and ground state.", "The gap of a halide in r²SCAN is typically 25 to 35% too narrow, by our tests."], "caution": "Some of these results are doubtful; see the notes after them.", "values": {"conductivity_W_per_m_K": 2.1, "conductivity_by_axis_W_per_m_K": {"a": 2.0, "b": 1.8, "c": 2.6}, "isotopically_pure_conductivity_W_per_m_K": 2.1, "conductivity_in_100_nm_grains_W_per_m_K": 2.0, "conductivity_by_axis_within_one_100_nm_grain_W_per_m_K": {"a": 1.9, "b": 1.6, "c": 2.5}, "frequency_below_which_heat_is_carried_in_100_nm_grains_cm-1": {"50%": 87, "90%": 317}, "percent_of_heat_by_the_lowest_three_branches_in_100_nm_grains": 65, "lattice_thermal_diffusivity_mm2_per_s": 0.67, "isochoric_heat_capacity_MJ_per_m3_K": 3.16, "heat_carriers": {"median_free_path_nm": 3.3, "median_speed_km_per_s": 3.1, "median_lifetime_ps": 0.94, "percent_of_heat_capacity_that_carries_half_the_heat": 1.9}, "frequency_below_which_heat_is_carried_cm-1": {"50%": 79, "90%": 285}, "percent_of_heat_by_frequency_cm-1": {"0 to 50": 30, "50 to 100": 31, "100 to 150": 17, "150 to 200": 7, "200 to 250": 3, "250 to 300": 2, "300 to 350": 2, "350 to 400": 2, "400 to 450": 1, "450 to 500": 1, "over 500": 4}, "percent_of_heat_by_branch": {"1": 32, "2": 25, "3": 11, "4": 5, "5": 2, "6": 3, "7 to 33": 22}, "modes_that_carry_the_most_heat": [{"branch": 1, "at": "q = (0, 0, 1/11)", "equivalent_wavevectors": 2, "frequency_cm-1": 19, "speed_km_per_s": 3.0, "lifetime_ps": 26, "percent_of_heat": 2.2}, {"branch": 1, "at": "q = (1/5, 0, 0)", "equivalent_wavevectors": 2, "frequency_cm-1": 19, "speed_km_per_s": 3.0, "lifetime_ps": 22, "percent_of_heat": 2.0}, {"branch": 2, "at": "q = (0, 1/7, 0)", "equivalent_wavevectors": 2, "frequency_cm-1": 21, "speed_km_per_s": 3.1, "lifetime_ps": 22, "percent_of_heat": 1.8}, {"branch": 2, "at": "q = (1/5, 1/7, −1/11)", "equivalent_wavevectors": 4, "frequency_cm-1": 45, "speed_km_per_s": 6.2, "lifetime_ps": 2.8, "percent_of_heat": 1.8}, {"branch": 2, "at": "q = (1/5, 0, 0)", "equivalent_wavevectors": 2, "frequency_cm-1": 32, "speed_km_per_s": 4.1, "lifetime_ps": 7.3, "percent_of_heat": 1.2}, {"branch": 1, "at": "q = (1/5, 1/7, 0)", "equivalent_wavevectors": 4, "frequency_cm-1": 32, "speed_km_per_s": 3.4, "lifetime_ps": 6.3, "percent_of_heat": 1.2}, {"branch": 2, "at": "q = (0, 0, 1/11)", "equivalent_wavevectors": 2, "frequency_cm-1": 30, "speed_km_per_s": 4.2, "lifetime_ps": 7.2, "percent_of_heat": 1.2}, {"branch": 1, "at": "q = (0, 1/7, 1/11)", "equivalent_wavevectors": 4, "frequency_cm-1": 31, "speed_km_per_s": 3.5, "lifetime_ps": 5.6, "percent_of_heat": 1.1}], "heat_capacity_weighted_anharmonic_linewidth_percent_of_frequency": 7.6, "that_linewidth_without_four_phonon_scattering_percent": 4.2, "cubic_forces_at_classical_thermal_displacements_percent_of_harmonic": 21, "four_phonon_percent_of_heat_carrying_phonons_scattering": 24, "tunnelling_percent_of_conductivity": 26}, "structure": {"cell": {"a": 9.183, "b": 7.021, "c": 4.434, "beta": 109.47}, "sites": [["Ca", "4i", 0.3373, 0, 0.6474], ["Si", "2a", 0, 0, 0], ["F", "4i", 0.1127, 0, 0.7777], ["F", "4i", 0.4059, 0, 0.1948], ["F", "8j", 0.1168, 0.1705, 0.2411]], "relaxed_in": "r²SCAN", "starting_structure": "a calculated one from the Alexandria database"}, "ground_state": {"method": "r²SCAN", "program": "dft", "energy_above_hull_meV_per_atom": 16, "magnetic_order": "none"}, "notes_on_the_results": {"notes": ["The conductivity would be 37% higher without four-phonon scattering, and 2% lower in the relaxation-time approximation.", "Our own correction for the longest sound waves, which phono3py's mesh samples poorly, gives 7% of the conductivity.", "The grains' walls are taken to scatter every phonon. The conductivity in grains includes 0.55 W/(m K) of tunnelling, which was calculated again with the walls' scattering added to the modes' widths. The values by axis within one grain include tunnelling.", "Tunnelling isn't calculated again for the mean values without four-phonon scattering and with one isotope of each element, but is held at 0.55 W/(m K).", "By the fitted force constants, the lowest optical mode at Γ is 100 cm⁻¹, with 99% of its kinetic energy on F (36% on F3 and 33% on F2); and the lowest mode of the waves that double the cell, at q = (0, 0, 1/2), is 13 cm⁻¹, with 100% of its kinetic energy on F (50% on F1 and 45% on F3). Under 40 cm⁻¹ the fit can be off by tens of cm⁻¹, and can hide a weak instability. A mode can be low because its atoms are heavy, so these shares needn't show which atom is held most loosely.", "At 600 K its phonons are strongly damped. Heat then also shifts their frequencies, which is left out, and can change the value by a third or more.", "In its harmonic spectrum, by frozen waves, a mode at Γ or on the zone's boundary is too soft, beside the calculation's noise, to be sure of its frequency or that it's real."]}, "run_times": {"this_property": ["Drawing of randomly displaced supercells: 2 s on 4 vCPUs (AMD EPYC).", "r²SCAN single point, 90 runs: from 11 s (33 atoms, 6 k-points) to 35 s (55 atoms, 6 k-points) on 4 vCPUs (Intel Xeon), summing to 34 min.", "r²SCAN single point, 42 runs: from 4 s (44 atoms, 12 k-points) to 18 s (55 atoms, 2×2×2 k-mesh) on 16 vCPUs, summing to 6.0 min.", "r²SCAN DFPT permittivity and Born charges with their ground state (11 atoms, 75 k-points, further k-points of its own for the field's response): 10 s on 16 vCPUs (Intel Xeon).", "phono3py and FourPhonon, phonon Boltzmann transport with three-phonon scattering and randomly sampled four-phonon processes, after a fit of force constants to given forces (11 atoms, 770 three-phonon q-points): 3.9 min on 16 vCPUs (Intel Xeon).", "Together these used 5.0 vCPU-hours."]}}